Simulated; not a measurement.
{"formula": "MnCo2Al3", "space_group": "P4/mmm", "property": "optical response and colour of a metal", "method": {"name": "r²SCAN", "program": "dft", "known_error": "In our tests on 21 metals, its reflectance near 633 nm missed the measured one by 4 percentage points in the median, but by 19 to 28 in copper, TiN and AuAl₂, and in an earlier test by 38 in VN."}, "notes": ["The spectrum is that of independent particles, without local fields or spin–orbit coupling. The free electrons' damping isn't calculated, but taken as 0.1 eV. The transitions between bands are smeared by 0.1 eV, and their lifetimes, which would smooth peaks and dips, are left out.", "A reflectance is a flat surface's at normal incidence, and the colour is that of its mirror reflection in daylight. They and ε are means over polarisations. The film is free-standing and has that mean ε, and the sunlight is AM1.5G. The sphere is far smaller than the wavelength, and a value for a range is a mean over photon energy.", "These are the figures of the magnetic order that is given, and can change much with that order. The plasma energy and colour can be far off if the moments are false.", "The lowest plasmon is taken as the first energy at which ε₁ rises through zero with an ε₂ under 2, or under 5 if that zero is sharp. The strongest peak of energy loss can lie far higher. Over 8 eV ε₁ often grazes zero, so the plasmon can be many eV wide, and another zero could have counted. Its energy hasn't been tested against measurement.", "The remaining notes are on the crystal's structure and ground state.", "r²SCAN puts the magnetic metals Cr, Fe and Co too low in energy beside many of their compounds, so one that has been made can seem unstable, most of all where that element is among its competing phases.", "r²SCAN can give a metal moments that are too large, or that the real one lacks, and can choose the wrong order."], "values": {"unscreened_plasma_energy_of_free_electrons_eV": 3.58, "least_unscreened_plasma_energy_over_polarisations_eV": 1.51, "polarisation_of_plasmon_and_onset": "across c", "lowest_plasmon_eV": 20.0, "interband_onset_eV": null, "reflectance_percent": {"450 nm": 43, "550 nm": 46, "633 nm": 49, "650 nm": 49}, "permittivity_at_633_nm": {"ε1": 1.3, "ε2": 16}, "interband_ε2": {"0.5 eV": 41, "0.75 eV": 34, "1 eV": 27, "1.25 eV": 25, "1.5 eV": 22, "2 eV": 16, "3 eV": 9.8, "5 eV": 9.4}, "colour_CIELAB": {"L*": 74, "a*": 0, "b*": 4, "C*": 4}, "sunlight_absorbed_by_an_opaque_piece_percent": 48, "daylight_through_a_10_nm_film_percent": 31, "width_of_hyperbolic_range_eV": 0.0, "absorption_of_a_small_sphere_in_water_um2_per_um3": {"400 to 700 nm": 18, "700 to 1350 nm": 6.3}, "mean_interband_ε2_from_800_to_2500_nm": 29}, "structure": {"cell": {"a": 2.865, "c": 8.795}, "sites": [["Mn", "1a", 0, 0, 0], ["Co", "2g", 0, 0, 0.3399], ["Al", "1d", 0.5, 0.5, 0.5], ["Al", "2h", 0.5, 0.5, 0.1857]], "relaxed_in": "r²SCAN", "starting_structure": "a calculated one from the Alexandria database"}, "ground_state": {"method": "r²SCAN", "program": "dft", "energy_above_hull_meV_per_atom": 15, "magnetic_order": "antiferromagnetic"}, "notes_on_the_results": {"notes": ["The free electrons' plasma energy is 3.58 eV (4.3 across c and 1.5 along c). The plasmon is given for light polarised across c, where the crystal conducts best. That polarisation's ε₁ first rises through zero at 1.17 eV, but with an ε₂ of 22 that is too damped to count as a plasmon. The lowest zero that is sharp, or has little loss, is the plasmon at 20.00 eV.", "Up to 8 eV, the mean ε₂ of the transitions between bands has a local peak of 11 at 6.5 eV. For light polarised across c, the ε₂ of the transitions between bands is already over 1 at 0.3 eV, the lowest energy that is looked at, so no onset is given. A clear window, in which it stays under 1 just above the plasmon, is looked for only where the plasmon lies under 5 eV.", "Between 0.5 and 5 eV, a small sphere of it in water absorbs with its most prominent peak at 3.68 eV, where its cross-section for each volume is 36 μm² per μm³ and ε is −0.61 + 8.1i for the polarisation that absorbs most. The sphere's plasmon needs ε₁ near −3.5 and a small ε₂.", "From 0.3 eV, the lowest energy that is looked at, to 1.16 eV, ε₁ is negative for one polarisation and positive for another, and that is the widest of several such stretches. But to count as hyperbolic it has to be larger in size than ε₂ in both, and no such range is 0.05 eV wide. Within that stretch it comes nearest at 0.30 eV, where ε is −137 + 98i across c and 46 + 75i along c."]}, "run_times": {"this_property": ["r²SCAN single point with independent-particle optics (12 atoms, 648 k-points, 77 empty bands, spin-polarised): 11 min on 16 vCPUs (AMD EPYC)."]}}